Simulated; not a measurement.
{"formula": "ScHfRhZn", "space_group": "P4mm", "property": "plasma frequency and Fermi velocity", "method": {"name": "r²SCAN", "program": "The DFT code and BoltzTraP2 26.3.1", "known_error": "In our tests on 28 metals, its plasma frequencies missed the measured ones by 13% in the median and were mostly too high, most of all in the magnets Fe and FeSn, at 1.7 and 2.6 times the measured."}, "notes": ["BoltzTraP2 interpolated the bands from 256 irreducible k-points. The sums over the Fermi surface are at 300 K, without spin–orbit coupling. The plasma frequency is Drude's, unscreened. All electrons are taken to have one mean free path λ, which isn't calculated. Correlations that make electrons heavier are left out."], "values": {"plasma_frequency_eV": 4.41, "rms_fermi_velocity_1e5_m_per_s": 4.18, "resistivity_times_mean_free_path_1e-16_ohm_m2": 11.9, "lowest_plasma_frequency_eV": 3.88, "highest_plasma_frequency_eV": 4.65, "resistivity_times_mean_free_path_along_best_axis_1e-16_ohm_m2": 10.6, "resistivity_times_mean_free_path_along_worst_axis_1e-16_ohm_m2": 15.7}, "structure": {"cell": {"a": 3.259, "c": 6.611}, "sites": [["Sc", "1a", 0, 0, 0], ["Hf", "1a", 0, 0, 0.4879], ["Rh", "1b", 0.5, 0.5, 0.2557], ["Zn", "1b", 0.5, 0.5, 0.742]], "relaxed_in": "r²SCAN", "starting_structure": "a calculated one from the Alexandria database"}, "ground_state": {"method": "r²SCAN", "program": "dft", "energy_above_hull_meV_per_atom": 33, "magnetic_order": "none"}, "notes_on_the_results": {"notes": ["The plasma frequency is 4.65 eV in the ab plane and 3.88 along c, with a root mean square of 4.41. On their own k-mesh, these sums have 0.75 states per eV and atom at the Fermi level.", "The resistivity times λ is 10.6 × 10⁻¹⁶ Ω m² in the ab plane and 15.7 along c, with a harmonic mean of 11.9."]}, "run_times": {"this_property": ["r²SCAN single point with band energies, 3 runs (4 atoms, 576 k-points): from 10 s (bands at 108 k-points) to 26 s (bands at 320 k-points) on 4 vCPUs (AMD EPYC), summing to 55 s.", "BoltzTraP2, band interpolation and Boltzmann transport, 2 runs (4 atoms, 4 bands): 6 s (108 irreducible k-points) and 6 s (256 irreducible k-points) on 4 vCPUs (Intel Xeon).", "Together these used 4.5 vCPU-minutes."]}}